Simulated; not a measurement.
{"material": "Ni₃In₇", "family": "alloyed compounds of solder joints and wire bonds", "design": {"compound": "Ni3In7", "pad_additive": "none", "pad_percent": 40, "solder_additive": "none", "solder_percent": 10}, "formula": "Ni3In7", "started_from": "a structure of the plain compound from a list of calculated crystals, copied from a like compound's, which a learned potential may have relaxed", "space_group_of_that_start": "Im-3m", "method": "r²SCAN, at 0 K, with the cell and atoms relaxed and without spin–orbit coupling", "check_against_measurements": {"summary": "For plain compounds the change of volume passed its check against diffraction, where differences between two missed by 1.6 percentage points (root mean square, 106 crystals), or 2.1 for those of Fe and Co (19). So did an additive's effect on it in alloys without Fe or Co, missing by 0.8 in 10 series. The heat was compared with calorimetry on 52 crystals, and on 11 additions, whose effects it missed by 3.7 kJ for each mole of atoms, against a bar of 2.5, and the energy above rivals is unchecked.", "properties": {"change of volume": {"bar": "missed, with an error in an additive's effect of 1.01 percentage points in alloys with Fe or Co, the only ones that missed, against a bar of 1 and 1.7 for predicting no change", "least_change_taken_as_resolved": "2.2 percentage points"}, "heat of reaction": {"bar": "missed, with an error in a change of 11 kJ for each mole of atoms, against a bar of 8 and 27 for predicting no change", "least_change_taken_as_resolved": "11.1 kJ/mol of atoms"}}}, "warnings": "The compound is in the lowest of the ordered structures that were tried, which isn't always the one that is known, and it may form only when hot or under pressure. Most measured compounds of Cu, Ni, Fe and Co give out more heat than is calculated, so a positive heat needn't mean that one doesn't form. The rivals are the elements and a list of binary compounds, calculated in the same way, with no solid solutions or ternary compounds. Phonons aren't tested.", "volume_change_on_forming_from_the_solid_elements_percent": -10.19, "heat_of_formation_kJ_per_mole_of_atoms": -17.61, "energy_above_its_rivals_kJ_per_mole_of_atoms": -1.48, "rivals_lowest_mixture_by_shares_of_the_atoms": {"In": 0.25, "Ni2In3": 0.75}, "largest_move_of_an_atom_on_relaxing_angstrom": 0.08, "largest_strain_of_the_cells_shape_percent": 0.0, "passes_the_test_of_stability": true, "test_of_stability": "On relaxing, no atom moves by over 0.6 Å and the cell's shape strains by at most 12%. The crystal also lies at most 5 kJ for each mole of atoms above its rivals, or, if the compound without additives already lies above its own rivals, at most 5 kJ more than that.", "volume_cubic_angstrom_per_atom": 19.35, "density_g_per_cm3": 8.408, "structure_before_relaxing": {"cell_angstrom": [[-4.6439, 4.6439, 4.6439], [4.6439, -4.6439, 4.6439], [4.6439, 4.6439, -4.6439]], "symbols": ["In", "In", "In", "In", "In", "In", "In", "In", "In", "In", "In", "In", "In", "In", "Ni", "Ni", "Ni", "Ni", "Ni", "Ni"], "fractional_positions": [[0.75, 0.5, 0.25], [-0.0, 0.32338, -0.0], [-0.0, 0.67662, 0.0], [0.75, 0.25, 0.5], [0.5, 0.75, 0.25], [-0.0, 0.0, 0.67662], [0.32338, -0.0, 0.0], [0.32338, 0.32338, 0.32338], [0.5, 0.25, 0.75], [-0.0, 0.0, 0.32338], [0.67662, 0.0, 0.0], [0.25, 0.75, 0.5], [0.67662, 0.67662, 0.67662], [0.25, 0.5, 0.75], [0.65289, 0.0, 0.65289], [0.0, 0.65289, 0.65289], [0.34711, 0.0, 0.34711], [0.65289, 0.65289, 0.0], [0.34711, 0.34711, 0.0], [-0.0, 0.34711, 0.34711]]}, "structure_after_relaxing": {"cell_angstrom": [[-4.5907, 4.5907, 4.5907], [4.5907, -4.5907, 4.5907], [4.5907, 4.5907, -4.5907]], "symbols": ["In", "In", "In", "In", "In", "In", "In", "In", "In", "In", "In", "In", "In", "In", "Ni", "Ni", "Ni", "Ni", "Ni", "Ni"], "fractional_positions": [[0.75, 0.5, 0.25], [-0.0, 0.32126, -0.0], [-0.0, 0.67874, -0.0], [0.75, 0.25, 0.5], [0.5, 0.75, 0.25], [-0.0, 0.0, 0.67874], [0.32126, 0.0, -0.0], [0.32126, 0.32126, 0.32126], [0.5, 0.25, 0.75], [-0.0, 0.0, 0.32126], [0.67874, -0.0, -0.0], [0.25, 0.75, 0.5], [0.67874, 0.67874, 0.67874], [0.25, 0.5, 0.75], [0.6446, 0.0, 0.6446], [-0.0, 0.6446, 0.6446], [0.3554, 0.0, 0.3554], [0.6446, 0.6446, -0.0], [0.3554, 0.3554, -0.0], [-0.0, 0.3554, 0.3554]]}, "unused_percentage": "Where the design's additive is \"none\", nothing is added, and the percentage beside it has no effect.", "run_times": ["r²SCAN relaxation of the cell, 2 runs (20 atoms): 33 to 70 s each on 16 vCPUs (AMD EPYC).", "r²SCAN bands in the DFT code (20 atoms): 21 s on 16 vCPUs (Intel Xeon)."]}